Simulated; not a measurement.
{"formula": "Cu2ZnGeTe3.917S0.083", "space_group": "I-4", "property": "random alloy", "of": {"alloy": "Cu2ZnGe(Te1-xSx)4", "x": 0.021}, "method": {"name": "r²SCAN+rVV10 on a special quasirandom cell of 96 atoms, at 0 K and without the entropy of mixing; the gap is HSE06's without spin–orbit coupling, self-consistent on one k-point, plus what a dense mesh adds in the end members, and with degenerate band edges averaged", "program": "The DFT code, and icet 4.0 for the arrangement", "known_error": "In our tests on 80 compounds of Cu or Ag, HSE06 missed the measured gap by 0.35 eV on average, and was usually too narrow."}, "notes": ["In our tests two codes' mixing energies differed by up to 1.3 meV per atom, which here would be 0.13 eV in the interaction parameter.", "The cell holds a single S atom, so it shows an isolated impurity and no clusters.", "The distances are means over each shared site's 4 nearest atoms.", "The formation energy is relative to fcc Cu, hcp Zn, diamond Ge, trigonal Te and orthorhombic S₈.", "Coordinates of k are in the reciprocal axes of the conventional cell."], "values": {"band_gap_eV": 0.56, "band_gap_with_spin_orbit_eV": 0.49, "gap_type": "indirect", "valence_top_at": "Γ", "conduction_bottom_at": "zone-boundary point k = (0.5, 0.5, 0)", "least_direct_gap_eV": 0.76, "gaps_to_the_conduction_edge_at_other_points_eV": {"zone-boundary point k = (0, 0, 1)": 0.93}, "bowing_at_this_x_eV": 0.87, "bowing_with_spin_orbit_eV": -3.22, "end_members_gaps_in_this_structure_eV": {"Cu2ZnGeTe4": 0.55, "Cu2ZnGeS4": 1.95}, "mixing_energy_meV_per_atom": 3.4, "interaction_parameter_eV_per_shared_site": 0.333, "formation_energy_eV_per_atom": -0.211, "density_g_per_cm3": 6.0, "volume_Å3_per_atom": 26.55, "volume_above_vegards_law_percent": 0.0, "mean_nearest_neighbour_distances_Å": {"Cu–Te": 2.55, "Cu–S": 2.29, "Zn–Te": 2.62, "Zn–S": 2.37, "Ge–Te": 2.63, "Ge–S": 2.35}}, "structure": {"cell": {"a": 5.976, "c": 11.896}, "sites": [["Cu", "2a", 0, 0, 0], ["Cu", "2c", 0, 0.5, 0.25], ["Zn", "2b", 0, 0, 0.5], ["Ge", "2d", 0, 0.5, 0.75], [{"Te": 0.979, "S": 0.021}, "8g", 0.2391, 0.2491, 0.1237]], "relaxed_in": "r²SCAN+rVV10", "starting_structure": "one between the relaxed Cu2ZnGeTe4 and Cu2ZnGeS4, both begun in the structure of Cu2ZnGeTe4, which is a calculated one from the Materials Project"}, "ground_state": {"method": "r²SCAN+rVV10", "program": "dft", "energy_above_hull_meV_per_atom": 16}, "notes_on_the_results": {"notes": ["The gap with spin–orbit coupling is HSE06's, less the 0.07 eV that the coupling takes from r²SCAN+rVV10's gap in this cell.", "The bowing is of the gap from Γ to zone-boundary point k = (0.5, 0.5, 0), which is 0.55 eV in Cu2ZnGeTe4 and 2.07 in Cu2ZnGeS4.", "Among measured and predicted phases the hull is of Cu3GeTe4 (I-42m), ZnTe (F-43m), GeTe (R-3m) and ZnS (F-43m), and lies 13 meV per atom below the end members in this structure, from which the mixing energy is taken.", "The structure is the supercell's average, in Cu2ZnGeTe4's symmetry, and the atoms lie up to 0.32 Å from its sites. A learned potential took the relaxation's first steps, and DFT finished it."]}, "run_times": {"this_property": ["r²SCAN+rVV10 single point, 5 runs (8 atoms): from 10 s (144 k-points, light settings) to 19 s (256 k-points) on 4 vCPUs (AMD EPYC), summing to 79 s.", "r²SCAN+rVV10 single point (8 atoms, 432 k-points): 10 s on 16 vCPUs (AMD EPYC).", "r²SCAN+rVV10 relaxation (8 atoms, 200 k-points, 5 steps): 10 s on 16 vCPUs (AMD EPYC).", "r²SCAN+rVV10 single point with band energies, 2 runs (8 atoms, 200 k-points): 15 s (bands at 162 k-points) and 30 s (bands at 476 k-points) on 16 vCPUs (AMD EPYC).", "r²SCAN+rVV10 single point with band energies (8 atoms, 200 k-points, bands at 8 k-points): 18 s on 4 vCPUs (AMD EPYC).", "r²SCAN+rVV10 single point with density of states (8 atoms, 5×5×5 k-mesh, 10×10×10 k-mesh for the density of states): 18 s on 16 vCPUs (AMD EPYC).", "r²SCAN+rVV10+SOC single point with density of states (8 atoms, 5×5×5 k-mesh, 10×10×10 k-mesh for the density of states): 77 s on 16 vCPUs (AMD EPYC).", "r²SCAN+rVV10+SOC single point with band energies (8 atoms, 5×5×5 k-mesh, bands at 8 k-points): 17 s on 16 vCPUs (AMD EPYC).", "The learned potential PET-MAD, first guess at the structure, which DFT may not use (8 atoms): 8 s on 4 vCPUs (AMD EPYC).", "r²SCAN+rVV10 single point, 4 runs (8 atoms): from 11 s to 22 s (both of those: 96 k-points) on 4 vCPUs (AMD EPYC), summing to 58 s.", "r²SCAN+rVV10 relaxation (8 atoms, 75 k-points, 4 steps): 11 s on 4 vCPUs (AMD EPYC).", "r²SCAN+rVV10 relaxation (96 atoms, 2×2×2 k-mesh, 5 steps): 3.2 min on 16 vCPUs (AMD EPYC).", "r²SCAN+rVV10 single point with band energies, 4 runs (8 atoms): from 6 s (12 k-points, bands at 3 k-points) to 15 s (75 k-points, bands at 80 k-points) on 4 vCPUs (AMD EPYC), summing to 37 s.", "r²SCAN+rVV10 single point with band energies (96 atoms, 1 k-point, bands at 4 k-points): 35 s on 16 vCPUs (AMD EPYC).", "The learned potential PET-MAD, relaxations of the shaken end members, with the choice of their supercell (96 atoms): 58 s on 4 vCPUs (AMD EPYC).", "HSE06 single point with band energies, 4 runs (8 atoms, bands at 3 k-points): from 14 s (12 k-points) to 25 s (75 k-points) on 16 vCPUs (AMD EPYC), summing to 76 s.", "icet and the learned potential PET-MAD, search for a special quasirandom structure, and its relaxation to start DFT from (96 atoms): 45 s on 4 vCPUs (AMD EPYC).", "r²SCAN+rVV10+SOC single point with band energies, 2 runs (8 atoms, 12 k-points, bands at 3 k-points): 14 to 25 s each on 4 vCPUs (AMD EPYC).", "r²SCAN+rVV10+SOC single point with band energies (96 atoms, 1 k-point, bands at 2 k-points): 3.3 min on 16 vCPUs (AMD EPYC).", "HSE06 single point with unfolded bands (96 atoms, 1 k-point, bands at 3 k-points): 49 min on 32 vCPUs (AMD EPYC).", "Together these used 29 vCPU-hours.", "Of these, the runs added for a random alloy's supercell (methods run: r²SCAN+rVV10, a learned potential, HSE06, r²SCAN+rVV10+SOC) used 29 vCPU-hours.", "A calculation may also rest on runs that weren't added for it.", "Its runs, timed or not, include those on its pure end members."]}}